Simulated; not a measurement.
{"formula": "LiTaO3", "space_group": "R3c", "property": "a dopant's or impurity's charge states, levels and formation energy", "of": {"defect": "H on O's site"}, "series": ["Guests on O's site in LiTaO3 (R3c)", "H on O's site in different crystals"], "results": {"r²SCAN": {"method": {"name": "r²SCAN supercell at one k-point, searched from several starting structures in PBEsol, corrected for its size, and set against HSE06's band edges, with the energies of the states that are stable or nearly so from a larger supercell of 190 atoms", "program": "VASP 6.6.1 for the supercells and the alignment of the band edges, and our DFT code for the host's permittivities, gap in HSE06 and competing phases, with our own scripts for the search, the relaxations and the size correction", "known_error": "As it's run here, 16 levels of single donors were 0.12 eV from measured ones on average, or 39% of their mean depth. It gave no value for 4 more, which may be the harder ones. The tests of the method as it's run here weren't blind: the calculation, and our rules for which values count, were refined after results on those cases had been seen, though nothing was fitted to them. With earlier builds and no larger supercell, a blind test missed our pass mark on 20 donors, whose depths were 0.15 eV from measured ones on average (75% of the mean depth). Formation energies were checked only for 8 interstitial 3d metals in Si, and were 0.43 eV (16%) from measured ones on average, and mostly too low.", "formation_energies": "They are VASP's, all lowered by 0.10 eV, which is our DFT code's difference from it on single points at a charge of +1, each with its own elements. That is because VASP's PAW files here are lighter."}, "values": {"host_band_gap_in_HSE06_eV": 5.44, "stable_charges": [1, 0], "further_charges_may_be_stable": true, "transition_levels": [{"charges": "+1/0", "rests_on": "the carrier's orbital in the distorted cell without it, which avoids self-interaction", "above_valence_band_eV": 4.74, "below_conduction_band_eV": 0.7, "kind": "electron localised at the defect"}], "formation_energy_with_fermi_level_at_valence_band_top_eV": {"+1": -2.91, "0": 1.83}, "formation_energy_with_fermi_level_in_mid_gap_eV": -0.19, "growth_for_these_energies": {"favours_the_defect": "most", "chemical_potentials_from_elements_at_0_K_eV": {"H": -0.71, "O": -4.41}, "in_equilibrium_with": ["H₂ gas at 1000 K and 1 bar", "solid LiTaO₂ (structure by analogy)"]}, "unpaired_electrons": {"+1": 0, "0": 1}, "capture_of_a_carrier": {"charge_before": 0, "captures": "hole", "zero_phonon_line_eV": 4.74, "relaxation_energy_eV": 0.86, "mean_phonon_energy_meV": 90, "huang_rhys_factor": 9.6, "classical_barrier_to_nonradiative_capture_eV": 4.39, "emission_peak_if_radiative_eV": 3.88, "emission_width_at_300_K_eV": 0.67}}, "bader_charges": {"method": "Bader's partition of r²SCAN's density in our DFT code, on VASP's structures and spins, in units of e. They are usually much smaller than formal charges.", "by_the_cell's_charge": {"+1": {"guest": -0.63, "atom_that_it_replaces": -1.32, "nearest_neighbours": [{"element": "Li", "count": 2, "mean_charge": 0.91, "in_the_perfect_crystal": 0.91}, {"element": "Ta", "count": 2, "mean_charge": 2.97, "in_the_perfect_crystal": 3.05}]}}}, "second_code": {"method": "Our DFT code repeated the stable states in r²SCAN as single points on VASP's structures and spins, with its own PAW files and its own energies of the elements. It then searched each for a lower electronic state, with the spin free and the atoms held. The structures, the band edges, any change in a larger supercell and any hydrogen-like estimate are taken from the first calculation, so those aren't checked. For a localised carrier only the closed shell at its structure was repeated, since its energy is taken from that.", "levels_above_valence_band": {"(+1/0)": {"VASP_eV": 4.74, "dft_eV": 4.75, "difference_as_percent_of_the_gap": 0.3}}, "formation_energy_from_the_elements_in_mid_gap": {"VASP_eV": 3.61, "dft_eV": 3.51, "difference_as_percent": -2.8}, "search_by_charge": {"+1": "It found no state more than 0.05 eV lower."}}}, "HSE06": {"method": {"name": "HSE06 supercell at one k-point, with the atoms relaxed from where r²SCAN left them after a search in PBEsol, and corrected for its size, with r²SCAN's changes of energy in a larger supercell of 190 atoms", "program": "Our DFT code, after the semilocal runs in VASP 6.6.1, with our own scripts for the search, the relaxations and the size correction", "known_error": "As it's run here, 19 levels of single donors were 0.10 eV from measured ones on average, or 32% of their mean depth. It gave no value for 1 more, which may be the harder ones. The tests of the method as it's run here weren't blind: the calculation, and our rules for which values count, were refined after results on those cases had been seen, though nothing was fitted to them. With an earlier build of VASP, no larger supercell and the atoms held, a blind test missed our pass mark on 20 donors, whose depths were 0.13 eV from measured ones on average (59% of the mean depth)."}, "values": {"host_band_gap_eV": 5.43, "stable_charges": [1, 0], "further_charges_may_be_stable": true, "transition_levels": [{"charges": "+1/0", "above_valence_band_eV": 5.0, "below_conduction_band_eV": 0.43}], "capture_of_a_carrier": {"charge_before": 0, "captures": "hole", "zero_phonon_line_eV": 5.0, "relaxation_energy_eV": 0.97, "mean_phonon_energy_meV": 90, "huang_rhys_factor": 10.7, "classical_barrier_to_nonradiative_capture_eV": 4.19, "emission_peak_if_radiative_eV": 4.03, "emission_width_at_300_K_eV": 0.72}}}, "DD-RSH-CAM": {"method": {"name": "DD-RSH-CAM supercell at one k-point, with the atoms relaxed from where r²SCAN left them after a search in PBEsol, and corrected for its size, with r²SCAN's changes of energy in a larger supercell of 190 atoms", "program": "Our DFT code, after the semilocal runs in VASP 6.6.1, with our own scripts for the search, the relaxations and the size correction", "known_error": "As it's run here, 20 levels of single donors were 0.15 eV from measured ones on average, or 50% of their mean depth, and mostly too deep. The tests of the method as it's run here weren't blind: the calculation, and our rules for which values count, were refined after results on those cases had been seen, though nothing was fitted to them. With an earlier build of VASP, no larger supercell and the atoms held, a blind test missed our pass mark on 17 donors, whose depths were 0.19 eV from measured ones on average (79% of the mean depth)."}, "values": {"host_band_gap_eV": 6.54, "stable_charges": [1, 0], "further_charges_may_be_stable": true, "transition_levels": [{"charges": "+1/0", "above_valence_band_eV": 5.72, "below_conduction_band_eV": 0.82}], "capture_of_a_carrier": {"charge_before": 0, "captures": "hole", "zero_phonon_line_eV": 5.72, "relaxation_energy_eV": 1.11, "mean_phonon_energy_meV": 93, "huang_rhys_factor": 12.0, "classical_barrier_to_nonradiative_capture_eV": 4.77, "emission_peak_if_radiative_eV": 4.61, "emission_width_at_300_K_eV": 0.78}}}}, "agreement": "The functionals r²SCAN, HSE06 and DD-RSH-CAM agree that this defect can turn positive (a donor level), and that it is stable at a charge of +1 and 0. A level counts here however deep it is, and needn't dope the crystal. Further charges may be stable in each. The one level that can be compared is (+1/0): r²SCAN, HSE06 and DD-RSH-CAM put it 87%, 92% and 87% of the way up their gaps, and differ by 5% of the gap. These results aren't independent: the hybrids start from r²SCAN's structures and spins, or from each other's, and try no other charge, and r²SCAN takes HSE06's band edges.", "formation_energy_from_the_elements_in_mid_gap": {"about": "The guest comes from its element at 0 K, and any atom that it replaces returns to its own, so no compound limits their chemical potentials. The Fermi level is in the middle of HSE06's gap, and each method has its own lowest charge there. The elements have r²SCAN's structures and magnetic orders in each method, but for weak moments and moves worth under 0.05 eV, and any change that r²SCAN found in a larger supercell is added in each. Unless it's noted otherwise, the r²SCAN and rev-vdW-DF2 values are VASP's, shifted by our DFT code's difference from it on single points in r²SCAN. The HSE06 value comes from the same code and supercells as its levels, with no dispersion forces. The rev-vdW-DF2 value comes from single points in VASP on r²SCAN's structures and spins, at each charge within 0.5 eV of the lowest in r²SCAN. HSE06's and rev-vdW-DF2's formation energies haven't been checked against measurements.", "r²SCAN": {"program": "VASP, shifted towards our DFT code", "charge": 1, "energy_eV": 3.51}, "HSE06": {"program": "our DFT code", "charge": 1, "energy_eV": 3.24, "by_charge_with_fermi_level_at_valence_band_top_eV": {"+1": 0.53, "0": 5.52}}, "rev-vdW-DF2": {"program": "VASP, shifted towards our DFT code", "charge": 1, "energy_eV": 3.5}, "agreement": {"on_the_sign": "they agree", "spread_eV": 0.27, "spread_as_percent_of_the_mean_size": 8}}, "explaining_quantities": {"about": "These are for the first supercell, and the charges that came out stable, except those whose energy is only an estimate. Each functional relaxes from the last one's structure, and stops once it's predicted to gain under 8 meV more (16 in r²SCAN, after its first step), so distances may be a few hundredths of an Å off its own minimum, or still the last one's. One k-point can split bonds that should be equal, by as much as 6% for a soft centre in a narrow gap, and so a splitting of that size doesn't show a real distortion. A guest's move off its site may be false too. Orbitals are Kohn–Sham ones at the supercell's one k-point, which misses the band edges, and count from that functional's own valence-band top with no correction for the cell's charge, so they aren't transition levels. The nearest atoms needn't all be bonded.", "host_band_edges_on_r²SCAN's_structure_with_the_mean_potentials_aligned": {"r²SCAN": {"valence_band_top_eV": 0.0, "conduction_band_bottom_eV": 4.33}, "HSE06": {"valence_band_top_eV": -0.72, "conduction_band_bottom_eV": 4.71}}, "host_static_permittivity_in_r²SCAN_principal_values": [34.2, 39.5, 39.5], "r²SCAN": {"moments_and_shares": "within VASP's atomic spheres", "nearest_atoms_of_the_replaced_atom_Å": {"Ta": [1.92, 2.06], "Li": [2.03, 2.27]}, "by_charge": {"+1": {"no_atom_moved_in_this_functional": true, "nearest_atoms_Å": {"Ta": [2.04, 2.13], "Li": [2.23, 2.39]}, "guest_off_its_site_Å": 0.08, "largest_move_of_a_host_atom_Å": 0.17, "the_cell's_moment_μB": 0, "highest_filled_orbital": {"eV": -0.01, "percent_on_the_guest": 9}, "lowest_empty_orbital": {"eV": 4.28, "percent_on_the_guest": 0}}, "0": {"nearest_atoms_Å": {"Ta": [1.97, 2.11], "Li": [2.19, 2.39]}, "guest_off_its_site_Å": 0.06, "largest_move_of_a_host_atom_Å": 0.13, "percent_of_the_trapped_carrier_on_the_guest": 0}}}, "HSE06": {"moments_and_shares": "Hirshfeld's and Voronoi's, in our DFT code", "nearest_atoms_of_the_replaced_atom_Å": {"Ta": [1.91, 2.06], "Li": [2.05, 2.28]}, "by_charge": {"+1": {"nearest_atoms_Å": {"Ta": [2.04, 2.16], "Li": [2.25, 2.39]}, "guest_off_its_site_Å": 0.09, "largest_move_of_a_host_atom_Å": 0.2, "the_cell's_moment_μB": 0, "highest_filled_orbital": {"eV": 0.16, "percent_on_the_guest": 35}, "lowest_empty_orbital": {"eV": 5.46, "percent_on_the_guest": 2}}, "0": {"nearest_atoms_Å": {"Ta": [1.97, 2.1], "Li": [2.2, 2.39]}, "guest_off_its_site_Å": 0.05, "largest_move_of_a_host_atom_Å": 0.14, "the_cell's_moment_μB": 1, "moment_on_the_guest_μB": 0.02, "highest_filled_orbital": {"eV": 4.32, "percent_on_the_guest": 8}, "lowest_empty_orbital": {"eV": 5.54, "percent_on_the_guest": 2}}}}, "DD-RSH-CAM": {"moments_and_shares": "Hirshfeld's and Voronoi's, in our DFT code", "nearest_atoms_of_the_replaced_atom_Å": {"Ta": [1.91, 2.06], "Li": [2.06, 2.28]}, "by_charge": {"+1": {"nearest_atoms_Å": {"Ta": [2.04, 2.15], "Li": [2.27, 2.39]}, "guest_off_its_site_Å": 0.07, "largest_move_of_a_host_atom_Å": 0.19, "the_cell's_moment_μB": 0, "highest_filled_orbital": {"eV": 0.27, "percent_on_the_guest": 42}, "lowest_empty_orbital": {"eV": 6.59, "percent_on_the_guest": 2}}, "0": {"nearest_atoms_Å": {"Ta": [1.97, 2.11], "Li": [2.22, 2.41]}, "guest_off_its_site_Å": 0.05, "largest_move_of_a_host_atom_Å": 0.15, "the_cell's_moment_μB": 1, "moment_on_the_guest_μB": 0.02, "highest_filled_orbital": {"eV": 4.51, "percent_on_the_guest": 8}, "lowest_empty_orbital": {"eV": 6.68, "percent_on_the_guest": 2}}}}}, "structure": {"host": {"relaxed_in": "r²SCAN", "relaxed_by": "our DFT code", "cell": {"a": 5.137, "c": 13.801}, "sites": [["Li", "6a", 0, 0, 0], ["Ta", "6a", 0, 0, 0.2171], ["O", "18b", 0.0471, 0.3436, 0.286]], "starting_structure": "a measured one from the Crystallography Open Database"}, "defect_in_r²SCAN": {"supercell_vectors_Å": [[5.137, -8.898, 0.0], [-5.137, -8.898, 0.0], [-5.137, -2.966, -9.201]], "the_16_nearest_atoms_from_the_guest_by_charge_Å": {"+1": [["Ta", 0.65, -1.61, -1.07], ["Ta", 0.63, 1.51, 1.36], ["Li", -2.11, -0.02, 0.73], ["Li", 0.59, 1.53, -1.74], ["O", 2.12, 1.61, -0.03], ["O", -0.35, 2.66, -0.02], ["O", 1.49, -0.2, -2.28], ["O", -1.05, 1.21, 2.23], ["O", 1.57, 0.13, 2.27], ["O", 2.21, -1.68, 0.02], ["O", -0.97, -1.29, -2.26], ["O", -0.42, -2.75, 0.01], ["O", -1.37, -1.45, 2.3], ["O", -1.35, 1.53, -2.32], ["Li", 3.14, -0.02, 0.64], ["Li", 0.56, -1.51, 2.92]], "0": [["Ta", 0.64, -1.56, -1.03], ["Ta", 0.65, 1.49, 1.34], ["Li", -2.07, -0.03, 0.71], ["Li", 0.6, 1.51, -1.75], ["O", -0.32, 2.64, -0.04], ["O", 2.15, 1.6, -0.04], ["O", -1.03, 1.2, 2.23], ["O", 1.52, -0.2, -2.29], ["O", 1.6, 0.11, 2.25], ["O", -0.42, -2.78, 0.0], ["O", -1.0, -1.32, -2.31], ["O", 2.32, -1.73, 0.01], ["O", -1.34, -1.46, 2.29], ["O", -1.32, 1.5, -2.34], ["Li", 3.15, -0.05, 0.62], ["Li", 0.59, -1.52, 2.89]]}}}, "notes": {"on all the methods": ["Charges from +1 to −1 were calculated, in a supercell of 80 atoms whose images lie 10.3 Å apart. There, at one mean-value k-point, away from Γ, VASP relaxed 18 defect structures with PBEsol, and then, with r²SCAN, the best at each charge that the defect held. A relaxation stops, often at its first step in the second functional, once it is predicted to gain under 4 meV more in the first or 8 meV in the second (16 after its first step), and that gain is counted. One that runs out of steps may have up to 50 meV left. The size correction (after Kumagai and Oba) uses a static permittivity of 34 to 39 by axis. Of the structures in PBEsol, 4 began from random distortions, at a charge of +1. Where PBEsol left other forms near the best there, the lowest few were relaxed in r²SCAN too. That stage found no clearly lower state that is counted.", "At a charge of −1 the extra electrons spread widely from each of the search's usual starting structures that settled in PBEsol, whose conduction band lies too low. So four distorted starting structures were relaxed again at a k-point where that band lies 0.28 eV higher. None gave a settled structure with those electrons localised in the gap. A DX centre isn't ruled out.", "Only the nearest neighbours are listed, so longer bonds may be left out.", "Every value leaves out spin–orbit coupling, which in r²SCAN narrows the host's gap by 0.12 eV (3%).", "The host was relaxed with its symmetry kept. On a coarser k-mesh that both codes took, VASP's gap with the supercell's PAW files differs from our DFT code's in HSE06 by −0.098 eV (−1.8%), and in DD-RSH-CAM by −0.198 eV (−3.0%). The conduction-band bottom is set by our DFT code's gap, so depths below it from VASP's cells would change by as much against VASP's own.", "DD-RSH-CAM's share of exact exchange comes from the electronic permittivity in r²SCAN, and wasn't made self-consistent. Fitted to the screening in the random-phase approximation on r²SCAN's bands, its inverse range is 1.42 Å⁻¹.", "The search can still miss a lower structure. In 91 settled defects of a random sample, twelve further random starting structures at each charge that they held lowered the least energy at some Fermi level by over 0.1 eV in 11, in r²SCAN's first supercell. The median of those falls was 0.4 eV (17% of the gap), and the largest 1.9 eV. Counting unstable charges too, 27 of 424 states fell by over 0.1 eV. This record's values include no such further random structures.", "To scale any error here, 0.1 eV is 1.8% of this crystal's gap in HSE06. The tests and other runs of ours that the methods' notes cite mostly used earlier builds of the programs."], "on r²SCAN": ["Aligned by the mean electrostatic potential, HSE06's valence-band top lies 0.72 eV below r²SCAN's, and its conduction-band bottom 0.38 eV above r²SCAN's, whose gap is 4.33 eV with the supercell's settings. Unless it is said below, a deep level stays put while those edges move, so its depth changes by that edge's shift.", "With r²SCAN, VASP also relaxed the states that are stable or nearly so in a larger supercell, of 190 atoms whose images lie 13.7 Å apart, and corrected them likewise. That changed their energies by +0.01 eV at +1 and −0.03 eV at 0 with the electron trapped. The results include those changes, while the structures and the relaxation that follows a capture are the first cell's. Any other charge takes the change of the nearest one that was repeated without a trapped carrier. Counting from the valence-band top, the first cell alone gave (+1/0) at 4.77 eV.", "At the level (+1/0) the electron is localised on a single Ta (one with 1 H and 5 O neighbours). Its energy is taken from the orbital that it fills, in the distorted cell with that orbital empty, since r²SCAN would spread it out, and moves with the conduction-band bottom from r²SCAN to HSE06. It isn't known whether the defect can turn negative, since no starting structure put a second electron into the first one's distortion.", "At a charge of +1, it has 2 Ta at 2.04 to 2.13 Å and 2 Li at 2.23 to 2.39 Å, where O had 2 Ta at 1.91 to 2.07 Å and 2 Li at 2.04 to 2.28 Å. At a charge of 0 the defect has the localised electron. 66% of its orbital is on one Ta, with 6% on another Ta nearby. The first Ta's 5 bonds to O, of 1.90 to 2.04 Å, lengthen by between 0.01 and 0.09 Å, and its bond to H, of 2.04 Å, shortens by 0.07 Å.", "At a charge of 0 the defect can capture a hole from the valence-band top, which frees 4.74 eV. The atoms then move, by 2.0 amu^½ Å in mass-weighted distance, and give 0.86 eV to phonons, so the emission peaks at 3.88 eV. Of that relaxation, 0.37 eV is the correction for the cell's size, mostly for the ions' polarisation beyond it. The motion and its forces are only those within the cell. By the forces that set off that motion, the phonons' mean energy is 90 meV, and so the Huang–Rhys factor is 9.6. That makes the band 0.65 eV wide at half its height in the cold, and 0.67 eV at 300 K. The two states' parabolas cross 4.4 eV up, which is the classical barrier to capture without light. Any error in HSE06's gap passes into these energies. Stiff modes rule the phonons' mean energy, so the Huang–Rhys factor is a lower bound. The hole is taken from its band's edge, though by this method it first traps itself in this crystal, by 0.79 eV, which would lower the zero-phonon line by as much. In our tests of an earlier version of this method in GaN, emission peaks were 0.15 to 0.9 eV too low, or 4 to 26% of its gap.", "H₂ and O₂ are taken as no richer than at 1000 K and 1 bar, and all else is at 0 K. With the Fermi level less than 2.91 eV above the valence-band top its energy is below zero, so it would form until it had pushed the Fermi level back.", "In such a compound of Ta, HSE06's gap may be too wide as well as too narrow, and the levels' depths err with it. The edges' error also passes into the formation energies of charged states, and of those with a shallow or localised carrier.", "The chemical potentials rest on energies at 0 K in r²SCAN, by our DFT code, of the elements, the host and any competing phases, each relaxed within its symmetry and searched for lower magnetic states in small cells. Those phases were picked from lists of known and predicted crystals by earlier calculations and learned potentials' estimates, so one may have been missed. Unmeasured cells that seem to be only the host with a little of the guest weren't counted.", "The potentials depend on a compound of which our lists have no measured structure. If it isn't really so stable, the defect would usually cost less."], "on HSE06": ["Our DFT code then relaxed the perfect cell and two of the defect's structures in HSE06, on the same lattice. The perfect cell's atoms moved by up to 0.02 Å, which gained 0.08 eV, and the defect's structures were given the same moves beforehand. The valence-band top and the gap of 5.43 eV are HSE06's by our DFT code for the crystal's own cell, whose atoms were relaxed likewise, but on a k-mesh and with its symmetry kept. That narrowed the gap by 0.01 eV.", "At each structure's end our DFT code searched for a lower electronic state, with the net spin free. The atoms were held in that search, so it can miss a state that is lower only once they have moved. For the states that count it found none more than 0.03 eV lower.", "With r²SCAN, VASP also relaxed the states that are stable or nearly so in a larger supercell, of 190 atoms whose images lie 13.7 Å apart, and corrected them likewise. That changed their energies by +0.01 eV at +1 and −0.03 eV at 0. HSE06 wasn't run in that cell, and its energies at those charges are given the same changes. Any other charge takes the change of the nearest one that was repeated without a trapped carrier. Where its own electron is spread and not trapped, that state takes the change of the one without it.", "As the Fermi level rises through the gap, the defect's charge goes from +1 to 0. (+1/0) lies 5.00 eV above the valence-band top and 0.43 eV below the conduction-band bottom. No negative state was found to be stable in the gap (but no starting structure put a second electron into the first one's distortion).", "Counting from the valence-band top, the study from r²SCAN's energies, in HSE06's gap of 5.44 eV on r²SCAN's structure, has (+1/0) at 4.74 eV. That study's energy at a charge of 0 isn't plain r²SCAN's, whose self-interaction tends to spread a carrier. The trapped electron's energy is taken from its orbital, as calculated in the same structure without that carrier.", "At a charge of +1, it has 2 Ta at 2.04 to 2.16 Å and 2 Li at 2.25 to 2.39 Å, where O had 2 Ta at 1.90 to 2.07 Å and 2 Li at 2.05 to 2.28 Å. At a charge of 0, with one unpaired electron and 63% of the atoms' spin on one Ta, it has 2 Ta at 1.97 to 2.10 Å and 2 Li at 2.20 to 2.39 Å, where O had 2 Ta at 1.90 to 2.07 Å and 2 Li at 2.05 to 2.28 Å.", "The defect's own relaxation in HSE06 gained 0.01 eV at +1 and 0.01 eV at 0. With self-interaction taken out, the study in r²SCAN traps an electron 0.70 eV from the conduction-band bottom, at a charge of 0. Methods can differ by half an eV or more on such a carrier, even on one structure.", "At a charge of 0 the defect can capture a hole from the valence-band top, which frees 5.00 eV. The atoms then move, by 2.3 amu^½ Å in mass-weighted distance, and give 0.97 eV to phonons, so the emission peaks at 4.03 eV. Of that relaxation, 0.39 eV is the correction for the cell's size, mostly for the ions' polarisation beyond it. The motion and its forces are only those within the cell. By the forces that set off that motion, the phonons' mean energy is 90 meV, and so the Huang–Rhys factor is 11. That makes the band 0.70 eV wide at half its height in the cold, and 0.72 eV at 300 K. The two states' parabolas cross 4.2 eV up, which is the classical barrier to capture without light. Any error in HSE06's gap passes into these energies. Stiff modes rule the phonons' mean energy, so the Huang–Rhys factor is a lower bound. This hybrid's light, as it's calculated here, wasn't checked against measurement.", "In such a compound of Ta, HSE06's gap may be too wide as well as too narrow, and the levels' depths err with it."], "on DD-RSH-CAM": ["Our DFT code then relaxed the perfect cell and two of the defect's structures in DD-RSH-CAM, on the same lattice. The perfect cell's atoms moved by up to 0.04 Å, which gained 0.30 eV, and the defect's structures were given the same moves beforehand. The valence-band top and the gap of 6.54 eV are DD-RSH-CAM's by our DFT code for the crystal's own cell, whose atoms were relaxed likewise, but on a k-mesh and with its symmetry kept. That narrowed the gap by 0.01 eV. DD-RSH-CAM's share of exact exchange falls from 100% at short range to 22% at long range, which is the inverse of the crystal's electronic permittivity, and is half way between at 0.3 Å. Where a band edge is made of d levels whose shell isn't full, DD-RSH-CAM's gap can be far too wide: by 1 to 3 eV in the monoxides from MnO to NiO (Liu et al., 2020, J. Phys.: Condens. Matter 32, 015502). In our tests it is 0.7 eV too wide in TiO₂, whose shell is empty, and in LiCoO₂, whose cobalt has no moment, it is 6.5 eV where HSE06 gives 4.2.", "At each structure's end our DFT code searched for a lower electronic state, with the net spin free. The atoms were held in that search, so it can miss a state that is lower only once they have moved. For the states that count it found none more than 0.03 eV lower.", "With r²SCAN, VASP also relaxed the states that are stable or nearly so in a larger supercell, of 190 atoms whose images lie 13.7 Å apart, and corrected them likewise. That changed their energies by +0.01 eV at +1 and −0.03 eV at 0. DD-RSH-CAM wasn't run in that cell, and its energies at those charges are given the same changes. Any other charge takes the change of the nearest one that was repeated without a trapped carrier. Where its own electron is spread and not trapped, that state takes the change of the one without it.", "As the Fermi level rises through the gap, the defect's charge goes from +1 to 0. (+1/0) lies 5.72 eV above the valence-band top and 0.82 eV below the conduction-band bottom. No negative state was found to be stable in the gap (but no starting structure put a second electron into the first one's distortion).", "Counting from the valence-band top, the study from r²SCAN's energies, in HSE06's gap of 5.4 eV, has (+1/0) at 4.74 eV. That puts (+1/0) 0.70 eV below HSE06's conduction-band bottom. That study's energy at a charge of 0 isn't plain r²SCAN's, whose self-interaction tends to spread a carrier. The trapped electron's energy is taken from its orbital, as calculated in the same structure without that carrier.", "At a charge of +1, it has 2 Ta at 2.04 to 2.15 Å and 2 Li at 2.27 to 2.39 Å, where O had 2 Ta at 1.90 to 2.06 Å and 2 Li at 2.06 to 2.29 Å. At a charge of 0, with one unpaired electron and 68% of the atoms' spin on one Ta, it has 2 Ta at 1.97 to 2.11 Å and 2 Li at 2.22 to 2.41 Å, where O had 2 Ta at 1.90 to 2.06 Å and 2 Li at 2.06 to 2.29 Å.", "The defect's own relaxation in DD-RSH-CAM gained 0.03 eV at +1 and 0.03 eV at 0. With self-interaction taken out, the study in r²SCAN traps an electron 0.70 eV from the conduction-band bottom, at a charge of 0. Methods can differ by half an eV or more on such a carrier, even on one structure.", "At a charge of 0 the defect can capture a hole from the valence-band top, which frees 5.72 eV. The atoms then move, by 2.2 amu^½ Å in mass-weighted distance, and give 1.11 eV to phonons, so the emission peaks at 4.61 eV. Of that relaxation, 0.39 eV is the correction for the cell's size, mostly for the ions' polarisation beyond it. The motion and its forces are only those within the cell. By the forces that set off that motion, the phonons' mean energy is 93 meV, and so the Huang–Rhys factor is 12. That makes the band 0.76 eV wide at half its height in the cold, and 0.78 eV at 300 K. The two states' parabolas cross 4.8 eV up, which is the classical barrier to capture without light. Any error in DD-RSH-CAM's gap passes into these energies. Stiff modes rule the phonons' mean energy, so the Huang–Rhys factor is a lower bound. This hybrid's light, as it's calculated here, wasn't checked against measurement."]}, "run_times": ["HSE06 single point, with a search for lower states, in our DFT code, 2 runs (80 atoms): 131 to 491 s each on 8 vCPUs (AMD EPYC).", "HSE06 relaxation, with a search for lower states, in our DFT code, 3 runs (80 atoms): 473 to 1,465 s each on 8 vCPUs (AMD EPYC, Intel Xeon).", "HSE06 band edges of the host in our DFT code (10 atoms): 16 s on 16 vCPUs (AMD EPYC).", "HSE06 relaxation of the host's own cell in our DFT code (10 atoms): 72 s on 8 vCPUs (Intel Xeon).", "HSE06 band edges of the host in our DFT code (10 atoms): 183 s on 8 vCPUs (Intel Xeon).", "DD-RSH-CAM single point, with a search for lower states, in our DFT code, 2 runs (80 atoms): 668 to 1,283 s each on 8 vCPUs (Intel Xeon).", "DD-RSH-CAM relaxation, with a search for lower states, in our DFT code, 3 runs (80 atoms): 509 to 1,518 s each on 8 vCPUs (AMD EPYC).", "DD-RSH-CAM band edges of the host in our DFT code (10 atoms): 32 s on 16 vCPUs (AMD EPYC).", "DD-RSH-CAM relaxation of the host's own cell in our DFT code (10 atoms): 115 s on 8 vCPUs (AMD EPYC).", "DD-RSH-CAM band edges of the host in our DFT code (10 atoms): 120 s on 8 vCPUs (AMD EPYC).", "HSE06 single point of a reference in our DFT code, 2 runs (2 atoms): 5 to 10 s each on 8 vCPUs (AMD EPYC).", "r²SCAN single point, with a search for lower states, in our DFT code, 3 runs (80 atoms): 49 to 102 s each on 8 vCPUs (AMD EPYC, Intel Xeon).", "r²SCAN single point of a reference in our DFT code, 2 runs (2 atoms): 4 to 9 s each on 8 vCPUs (AMD EPYC)."]}